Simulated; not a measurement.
{"formula": "BaCdP2O7", "space_group": "P-1", "property": "phonon spectrum", "method": {"name": "harmonic phonons by finite displacements in r²SCAN", "program": "The DFT code for the forces and phonopy 4.13 for the interpolation, with our own scripts for the force constants and sums", "known_error": "In our tests of r²SCAN on insulators without moments, the highest optical frequency at Γ, without any longitudinal shift, was typically 1.3% from the measured one (91 crystals) and the entropy at 298 K 1.2% (62), with nine in ten within about 6 and 4%, but one soft polar mode was 30% too low."}, "notes": ["The force constants are from frozen waves at 8 distinct wavevectors, on a superlattice that is at least 11 Å across.", "The LO–TO splitting is from Born charges and ε∞ found by perturbation theory with r²SCAN.", "The optical frequencies at Γ are without the shift of the longitudinal modes.", "The sums over the modes are given whether or not the crystal survives to each temperature, and leave out anharmonicity and thermal expansion.", "An instability between the calculated wavevectors could be missed, as could a weak one to a uniform strain.", "The Debye temperature is that of a Debye spectrum with the same mean frequency, and can lie far from the usual one, which rests on the sound waves.", "The dispersion's lines are in the reciprocal axes of the conventional cell, and run from Γ up to the wave that doubles the primitive cell. A point with * is interpolated, which is least sure for the lowest branches, and can make a real mode imaginary. At ζ = 0 the longitudinal modes have their shift for that direction.", "Wavevectors q are in the reciprocal axes of the conventional cell.", "The remaining notes are on the crystal's structure and ground state.", "The gap in r²SCAN is typically 20 to 30% too narrow, by our tests."], "structure": {"cell": {"a": 5.667, "b": 7.049, "c": 7.655, "alpha": 78.61, "beta": 89.62, "gamma": 86.54}, "sites": [["Ba", "2i", 0.2352, 0.2356, 0.4365], ["Cd", "2i", 0.2116, 0.3471, 0.9008], ["P", "2i", 0.2797, 0.8337, 0.9052], ["P", "2i", 0.2811, 0.7315, 0.2991], ["O", "2i", 0.0657, 0.6082, 0.3141], ["O", "2i", 0.0893, 0.689, 0.892], ["O", "2i", 0.2308, 0.0313, 0.7904], ["O", "2i", 0.2674, 0.8735, 0.1068], ["O", "2i", 0.2739, 0.8584, 0.4371], ["O", "2i", 0.4755, 0.26, 0.1183], ["O", "2i", 0.4913, 0.3972, 0.6906]], "relaxed_in": "r²SCAN", "starting_structure": "a measured one from the Crystallography Open Database"}, "values": {"has_imaginary_modes": false, "highest_frequency_cm-1": 1224, "optical_frequencies_at_gamma_cm-1": [53, 58, 68, 76, 80, 92, 102, 103, 124, 125, 134, 141, 149, 150, 155, 163, 166, 168, 176, 189, 192, 200, 209, 241, 247, 277, 278, 331, 339, 345, 355, 355, 363, 448, 449, 480, 487, 498, 504, 509, 515, 543, 555, 560, 561, 591, 596, 727, 732, 911, 914, 975, 980, 1000, 1024, 1038, 1040, 1057, 1072, 1124, 1126, 1156, 1161], "highest_longitudinal_frequency_at_gamma_cm-1": 1224, "frequencies_at_zone_boundary_cm-1": {"q = (0, 0, 1/2)": [35, 46, 48, 57, 60, 73, 87, 93, 94, 98, 100, 108, 124, 134, 141, 150, 156, 159, 161, 164, 172, 173, 187, 191, 204, 215, 238, 258, 273, 282, 334, 334, 344, 352, 358, 361, 443, 453, 479, 490, 503, 504, 516, 517, 544, 559, 562, 589, 597, 609, 727, 733, 912, 948, 981, 1000, 1003, 1024, 1035, 1042, 1065, 1066, 1131, 1139, 1159, 1164], "q = (0, 1/2, 0)": [36, 50, 55, 57, 68, 72, 81, 87, 104, 112, 116, 120, 133, 137, 143, 143, 152, 157, 164, 169, 177, 179, 188, 189, 200, 211, 240, 261, 271, 286, 332, 341, 345, 351, 354, 356, 442, 453, 487, 489, 500, 502, 509, 513, 545, 558, 561, 563, 594, 597, 732, 737, 907, 916, 981, 983, 1016, 1016, 1035, 1042, 1059, 1072, 1120, 1135, 1160, 1222], "q = (1/2, 0, 1/2)": [47, 56, 67, 68, 77, 82, 87, 92, 95, 98, 108, 117, 131, 133, 139, 143, 152, 155, 168, 177, 178, 186, 187, 192, 237, 238, 247, 249, 283, 284, 329, 331, 346, 348, 374, 377, 446, 453, 483, 485, 501, 503, 516, 524, 554, 554, 563, 576, 589, 590, 726, 728, 904, 904, 981, 983, 1010, 1013, 1055, 1073, 1097, 1110, 1124, 1131, 1152, 1156], "q = (1/2, 0, 0)": [48, 55, 62, 69, 73, 76, 78, 83, 102, 105, 113, 113, 136, 139, 141, 143, 161, 163, 165, 178, 181, 186, 190, 192, 233, 235, 243, 249, 277, 286, 332, 333, 343, 349, 369, 371, 455, 463, 482, 485, 501, 502, 514, 518, 553, 554, 559, 564, 589, 591, 728, 728, 900, 901, 979, 980, 1010, 1013, 1052, 1065, 1107, 1116, 1121, 1122, 1145, 1180], "q = (0, 1/2, 1/2)": [49, 51, 62, 63, 74, 81, 84, 91, 102, 104, 116, 120, 126, 137, 144, 144, 152, 159, 160, 166, 171, 178, 181, 193, 193, 219, 248, 260, 274, 280, 325, 328, 342, 353, 355, 358, 447, 448, 484, 489, 499, 511, 512, 518, 544, 558, 559, 588, 593, 597, 729, 732, 919, 921, 982, 984, 1014, 1015, 1034, 1043, 1065, 1067, 1129, 1152, 1156, 1189], "q = (1/2, 1/2, 0)": [54, 64, 68, 72, 78, 85, 97, 102, 104, 111, 116, 122, 128, 130, 149, 150, 159, 164, 167, 172, 178, 179, 185, 192, 234, 235, 241, 247, 272, 295, 331, 332, 342, 350, 368, 373, 454, 456, 481, 487, 497, 502, 513, 515, 552, 553, 561, 562, 589, 591, 728, 731, 899, 901, 976, 980, 998, 1018, 1058, 1060, 1083, 1112, 1119, 1128, 1172, 1182], "q = (1/2, 1/2, 1/2)": [60, 62, 70, 80, 87, 88, 93, 96, 103, 113, 118, 125, 127, 137, 139, 142, 159, 162, 166, 167, 169, 172, 180, 182, 236, 237, 246, 252, 286, 293, 326, 327, 345, 348, 374, 375, 449, 451, 484, 485, 496, 503, 519, 520, 556, 557, 558, 569, 589, 591, 728, 728, 900, 903, 978, 983, 999, 1018, 1059, 1064, 1088, 1106, 1131, 1135, 1157, 1167]}, "dispersion_cm-1": {"(ζ, 0, 0)": {"ζ = 0": [0, 0, 0, 53, 58, 68, 76, 88, 92, 102, 103, 124, 126, 134, 143, 149, 155, 157, 166, 168, 176, 185, 192, 192, 200, 209, 241, 247, 278, 307, 331, 339, 345, 355, 355, 363, 448, 449, 480, 488, 498, 504, 509, 515, 555, 560, 561, 561, 591, 596, 727, 732, 911, 915, 979, 980, 1005, 1024, 1038, 1042, 1072, 1122, 1126, 1132, 1156, 1181], "ζ = 1/4*": [32, 36, 54, 59, 69, 78, 79, 89, 97, 102, 113, 116, 122, 128, 142, 155, 156, 160, 167, 173, 177, 184, 191, 195, 212, 225, 242, 247, 278, 297, 330, 339, 347, 349, 361, 366, 451, 457, 481, 486, 500, 503, 511, 516, 554, 558, 560, 563, 590, 594, 727, 731, 905, 908, 979, 980, 1005, 1023, 1043, 1054, 1089, 1118, 1122, 1132, 1150, 1180], "ζ = 1/2": [48, 55, 62, 69, 73, 76, 78, 83, 102, 105, 113, 113, 136, 139, 141, 143, 161, 163, 165, 178, 181, 186, 190, 192, 233, 235, 243, 249, 277, 286, 332, 333, 343, 349, 369, 371, 455, 463, 482, 485, 501, 502, 514, 518, 553, 554, 559, 564, 589, 591, 728, 728, 900, 901, 979, 980, 1010, 1013, 1052, 1065, 1107, 1116, 1121, 1122, 1145, 1180]}, "(0, ζ, 0)": {"ζ = 0": [0, 0, 0, 53, 60, 68, 76, 81, 92, 103, 120, 124, 133, 134, 143, 149, 151, 155, 163, 166, 176, 189, 192, 199, 200, 218, 241, 254, 278, 280, 331, 339, 345, 355, 355, 363, 448, 449, 480, 494, 498, 505, 509, 517, 543, 560, 560, 561, 595, 596, 732, 738, 911, 914, 980, 982, 1008, 1024, 1038, 1041, 1057, 1072, 1126, 1128, 1156, 1223], "ζ = 1/4*": [24, 29, 50, 60, 67, 70, 74, 83, 91, 112, 116, 122, 131, 138, 144, 146, 148, 159, 163, 171, 172, 187, 189, 192, 205, 214, 240, 258, 274, 284, 331, 340, 345, 352, 356, 360, 444, 452, 483, 493, 499, 504, 509, 515, 544, 559, 560, 562, 594, 597, 732, 738, 909, 915, 980, 983, 1011, 1022, 1036, 1041, 1058, 1072, 1122, 1133, 1157, 1222], "ζ = 1/2": [36, 50, 55, 57, 68, 72, 81, 87, 104, 112, 116, 120, 133, 137, 143, 143, 152, 157, 164, 169, 177, 179, 188, 189, 200, 211, 240, 261, 271, 286, 332, 341, 345, 351, 354, 356, 442, 453, 487, 489, 500, 502, 509, 513, 545, 558, 561, 563, 594, 597, 732, 737, 907, 916, 981, 983, 1016, 1016, 1035, 1042, 1059, 1072, 1120, 1135, 1160, 1222]}, "(0, 0, ζ)": {"ζ = 0": [0, 0, 0, 53, 58, 68, 76, 80, 92, 103, 103, 124, 134, 139, 142, 149, 152, 155, 166, 166, 176, 179, 192, 195, 200, 218, 241, 250, 277, 278, 331, 339, 345, 355, 355, 363, 448, 449, 480, 488, 498, 508, 509, 515, 543, 560, 561, 591, 596, 608, 727, 732, 911, 948, 980, 1000, 1002, 1024, 1038, 1041, 1057, 1072, 1126, 1141, 1156, 1171], "ζ = 1/4*": [23, 27, 50, 53, 57, 69, 75, 83, 92, 100, 104, 116, 134, 136, 142, 149, 152, 157, 164, 167, 175, 176, 189, 193, 202, 217, 239, 254, 275, 280, 332, 337, 345, 352, 357, 363, 445, 452, 479, 489, 501, 506, 512, 516, 543, 559, 561, 590, 597, 609, 727, 733, 911, 948, 980, 1000, 1003, 1024, 1036, 1041, 1060, 1070, 1128, 1141, 1157, 1168], "ζ = 1/2": [35, 46, 48, 57, 60, 73, 87, 93, 94, 98, 100, 108, 124, 134, 141, 150, 156, 159, 161, 164, 172, 173, 187, 191, 204, 215, 238, 258, 273, 282, 334, 334, 344, 352, 358, 361, 443, 453, 479, 490, 503, 504, 516, 517, 544, 559, 562, 589, 597, 609, 727, 733, 912, 948, 981, 1000, 1003, 1024, 1035, 1042, 1065, 1066, 1131, 1139, 1159, 1164]}}, "density_of_states": {"bin_width_cm-1": 100, "percent_of_modes": [13, 24, 9, 9, 7, 14, 0, 3, 0, 6, 8, 7, 0]}, "mean_frequency_cm-1": 454, "mean_frequency_by_element_cm-1": {"Ba": 98, "Cd": 120, "P": 633, "O": 502}, "debye_temperature_of_the_mean_frequency_K": 871, "widest_gap_cm-1": 161, "branch_groups": [{"branches": 28, "range_cm-1": [0, 261], "kinetic_energy_percent": {"O": 47, "Ba": 21, "Cd": 20, "P": 12}}, {"branches": 2, "range_cm-1": [271, 307], "kinetic_energy_percent": {"O": 85}}, {"branches": 6, "range_cm-1": [325, 377], "kinetic_energy_percent": {"O": 89}}, {"branches": 2, "range_cm-1": [442, 463], "kinetic_energy_percent": {"O": 94}}, {"branches": 6, "range_cm-1": [477, 524], "kinetic_energy_percent": {"O": 80, "P": 20}}, {"branches": 6, "range_cm-1": [543, 609], "kinetic_energy_percent": {"O": 76, "P": 23}}, {"branches": 2, "range_cm-1": [725, 738], "kinetic_energy_percent": {"O": 51, "P": 48}}, {"branches": 2, "range_cm-1": [899, 953], "kinetic_energy_percent": {"O": 79, "P": 21}}, {"branches": 12, "range_cm-1": [975, 1224], "kinetic_energy_percent": {"O": 67, "P": 33}}], "zero_point_energy_meV_per_atom": 84.5, "vibrational_free_energy_meV_per_atom": {"50 K": 84, "100 K": 82, "200 K": 71, "298 K": 54, "600 K": -32, "1000 K": -198}, "vibrational_entropy_J_per_K_mol_atoms": {"50 K": 2.1, "100 K": 6.4, "200 K": 14.0, "298 K": 20.1, "600 K": 33.8, "1000 K": 45.4}, "isochoric_heat_capacity_J_per_K_mol_atoms": {"50 K": 4.0, "100 K": 8.4, "200 K": 13.7, "298 K": 17.0, "600 K": 21.8, "1000 K": 23.6}, "isochoric_specific_heat_at_298_K_J_per_g_K": 0.441, "mean_on_site_force_constant_N_per_m": {"Ba": 96, "Cd": 138, "P": 999, "O": 341}, "rms_displacement_along_one_axis_at_298_K_Å": {"Ba": 0.096, "Cd": 0.106, "P": 0.081, "O": 0.104}, "rms_displacement_along_one_axis_at_0_K_Å": {"Ba": 0.039, "Cd": 0.042, "P": 0.042, "O": 0.06}, "rms_displacement_by_axis_at_298_K_Å": {"Ba": {"a": 0.108, "b": 0.089, "c": 0.092}, "Cd": {"a": 0.084, "b": 0.139, "c": 0.09}, "P": {"a": 0.082, "b": 0.082, "c": 0.081}, "O": {"a": 0.107, "b": 0.106, "c": 0.101}}}, "ground_state": {"method": "r²SCAN", "program": "dft", "energy_above_hull_meV_per_atom": 0, "magnetic_order": "none"}, "notes_on_the_results": {"notes": ["The zone's boundary is listed only where a wave doubles the cell. The softest mode there has 59% of its kinetic energy on Cd, 20% on O and 11% on P. Cd moves furthest."]}, "run_times": {"this_property": ["r²SCAN single point, 298 runs: from 6 s (22 atoms, 48 k-points) to 38 s (44 atoms, 24 k-points) on 16 vCPUs, summing to 86 min.", "r²SCAN DFPT permittivity and Born charges with their ground state (22 atoms, 36 k-points, further k-points of its own for the field's response): 24 s on 16 vCPUs (AMD EPYC).", "phonopy, phonon spectrum and thermal properties from given force constants (22 atoms): 9 s on 4 vCPUs (AMD EPYC).", "phonopy, phonon density of states from given force constants (22 atoms): 4 s on 4 vCPUs (AMD EPYC).", "phonopy, phonon dispersion from given force constants (22 atoms): 2 s on 4 vCPUs (Intel Xeon).", "Together these used 23 vCPU-hours."]}}